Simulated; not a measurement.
{"formula": "Rb2HgBr", "space_group": "Cmcm", "property": "optical response and colour of a metal", "method": {"name": "r²SCAN+rVV10", "program": "dft", "known_error": "In our tests on 21 metals, its reflectance near 633 nm missed the measured one by 4 percentage points in the median, but by 19 to 28 in copper, TiN and AuAl₂, and in an earlier test by 38 in VN."}, "notes": ["The spectrum is that of independent particles, without local fields or spin–orbit coupling. The free electrons' damping isn't calculated, but taken as 0.1 eV. The transitions between bands are smeared by 0.1 eV, and their lifetimes, which would smooth peaks and dips, are left out.", "A reflectance is a flat surface's at normal incidence, and the colour is that of its mirror reflection in daylight. They and ε are means over polarisations. The film is free-standing and has that mean ε, and the sunlight is AM1.5G. The sphere is far smaller than the wavelength, and a value for a range is a mean over photon energy. The dip is the lowest clear local minimum from 390 to 750 nm, and its place is only rough.", "The lowest plasmon is taken as the first energy at which ε₁ rises through zero with an ε₂ under 2, or under 5 if that zero is sharp. The strongest peak of energy loss can lie far higher."], "structure": {"cell": {"a": 4.925, "b": 27.71, "c": 4.915}, "sites": [["Rb", "4c", 0, 0.0702, 0.25], ["Rb", "4c", 0, 0.3148, 0.25], ["Hg", "4c", 0, 0.4707, 0.25], ["Br", "4c", 0, 0.1923, 0.25]], "relaxed_in": "r²SCAN+rVV10", "starting_structure": "a calculated one from the Alexandria database"}, "values": {"unscreened_plasma_energy_of_free_electrons_eV": 2.62, "least_unscreened_plasma_energy_over_polarisations_eV": 0.56, "polarisation_of_plasmon_and_onset": "along c", "lowest_plasmon_eV": 2.16, "interband_onset_eV": null, "width_of_clear_window_above_plasmon_eV": 0.9, "reflectance_percent": {"450 nm": 7, "550 nm": 13, "633 nm": 20, "650 nm": 21}, "permittivity_at_633_nm": {"ε1": 2.0, "ε2": 2.8}, "dip_in_reflectance": {"wavelength_nm": 440, "reflectance_percent": 5}, "interband_ε2": {"0.5 eV": 1.3, "0.75 eV": 3.8, "1 eV": 2.6, "1.25 eV": 1.6, "1.5 eV": 1.1, "2 eV": 2.7, "3 eV": 0.52, "5 eV": 1.2}, "colour_CIELAB": {"L*": 44, "a*": 5, "b*": 17, "C*": 18}, "sunlight_absorbed_by_an_opaque_piece_percent": 66, "daylight_through_a_10_nm_film_percent": 77, "width_of_hyperbolic_range_eV": 1.46, "absorption_of_a_small_sphere_in_water_um2_per_um3": {"400 to 700 nm": 12, "700 to 1350 nm": 27}, "mean_interband_ε2_from_800_to_2500_nm": 2.2}, "ground_state": {"method": "r²SCAN+rVV10", "program": "dft", "energy_above_hull_meV_per_atom": 41, "magnetic_order": "none"}, "notes_on_the_results": {"notes": ["The free electrons' plasma energy is 2.62 eV (2.5 along a, 0.6 along b and 3.8 along c). The plasmon is given for light polarised along c, where the crystal conducts best. With the transitions between bands, the lowest plasmon lies at 2.16 eV, where that polarisation's ε₁ rises through zero and ε₂, with the free electrons' part, is 1.0. By axis, the lowest plasmons are: 1.73 eV along a, 2.70 eV (a zero at 0.18 eV is too damped) along b and 2.16 eV along c.", "Up to 8 eV, the mean ε₂ of the transitions between bands has local peaks of 4.7 at 0.8 eV, 2.7 at 2.0 eV, 3.3 at 3.5 eV and 2.6 at 7.6 eV. For light polarised along c, the ε₂ of the transitions between bands is already over 1 at 0.3 eV, the lowest energy that is looked at, so no onset is given. But it falls under 1 higher up. Counting only energies below 5 eV, it stays there longest from 0.68 eV, and that stretch ends at 1.85 eV. It stays under 1 from the plasmon up to 3.07 eV, which is a clear window of 0.90 eV.", "At 633 nm, by axis, ε is 0.72 + 0.80i along a, 5.8 + 6.3i along b and −0.41 + 1.3i along c. Depending on the polarisation, it reflects 5% along a, 28% along b and 26% along c, a contrast of 24 points by the unrounded values.", "Between 0.5 and 5 eV, a small sphere of it in water absorbs with its most prominent peak at 1.47 eV, where its cross-section for each volume is 64 μm² per μm³ and ε is −3.5 + 1.0i for the polarisation that absorbs most. The sphere's plasmon needs ε₁ near −3.5 and a small ε₂.", "From 0.3 eV, the lowest energy that is looked at, to 1.76 eV the crystal is hyperbolic: ε₁ is negative for one polarisation and positive for another, and in both larger in size than ε₂. The loss matters least at 0.56 eV, where ε is −12 + 4.0i along a, 5.9 + 1.8i along b and −44 + 9.2i along c. Its upper end is set by the negative ε₁, and just beyond it ε is −0.98 + 1.0i along c."]}, "run_times": {"this_property": ["r²SCAN+rVV10 single point with independent-particle optics (8 atoms, 243 k-points, 134 bands, k·p interpolation between the k-points): 2.8 min on 4 vCPUs (Intel Xeon)."]}}